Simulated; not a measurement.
{"formula": "CdGeP2", "space_group": "I-42d", "property": "electric field gradients and quadrupole couplings", "method": {"name": "r²SCAN", "program": "dft", "known_error": "In our tests on 74 crystals, 83 quadrupole couplings of various elements lay typically 10% from the measured ones, and within 25% four times in five, though small ones can be far off."}, "notes": ["The gradients are for atoms at rest. Vzz is the tensor's principal value of largest size. A coupling is the size of eQVzz/h, for the isotope's tabulated quadrupole moment Q (Stone, IAEA, INDC(NDS)-0833, 2021).", "The remaining notes are on the crystal's structure and ground state.", "The gap in r²SCAN is typically 20 to 30% too narrow, by our tests."], "caution": "Some of these results are doubtful; see the notes after them.", "values": {"sites": {"Cd": {"Vzz_1e21_V_per_m2": 5.18, "asymmetry": 0.0}, "Ge": {"Vzz_1e21_V_per_m2": 0.093, "asymmetry": 0.0, "Vzz_axis": "along c", "isotope": "73Ge", "quadrupole_coupling_size_MHz": 0.439, "highest_NQR_line_MHz": 0.073}, "P": {"Vzz_1e21_V_per_m2": -7.18, "asymmetry": 0.81}}}, "structure": {"cell": {"a": 5.76, "c": 10.828}, "sites": [["Cd", "4a", 0, 0, 0], ["Ge", "4b", 0, 0, 0.5], ["P", "8d", 0.2834, 0.25, 0.125]], "relaxed_in": "r²SCAN", "starting_structure": "a measured one from the Crystallography Open Database"}, "ground_state": {"method": "r²SCAN", "program": "dft", "energy_above_hull_meV_per_atom": 0, "magnetic_order": "none"}, "notes_on_the_results": {"notes": ["By Löwdin's projections, Ge's p orbital along the axis of Vzz holds 0.80 electrons, and the two across it 0.81 each on average. These counts move charge from anions to cations, so they compare only between sites with like neighbours, and to about 0.03 electron. So small an imbalance says little about the gradient.", "Where the asymmetry is near 1, Vzz's sign and axis say little."]}, "run_times": {"this_property": ["r²SCAN single point with electric field gradients (8 atoms, 200 k-points): 11 s on 4 vCPUs (Intel Xeon).", "r²SCAN single point (8 atoms, 200 k-points): 21 s on 4 vCPUs (Intel Xeon).", "Together these used 2.1 vCPU-minutes."]}}